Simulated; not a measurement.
{"formula": "Zr6Ti4Al3Sb3", "space_group": "P-62m", "property": "Bader charges", "method": {"name": "r²SCAN, with Bader's analysis of the density", "program": "our DFT code", "known_error": "In our tests on over 100 crystals, our DFT code's and VASP's mean charges of an element differed by 0.01 e in the median, and by about 0.3 e at most, in perchlorates, where our DFT code's match a calculation with all the electrons."}, "notes": ["Sites are numbered by element in the order of the structure's list, and are given only where an element's atoms differ by 0.05 e or more.", "A Bader charge is not an oxidation state: in a salt it's usually smaller, and in an alloy it also counts how the atoms share the space.", "Our own script averages the atoms' charges, and gives any maximum of the density on a bond between two like atoms of a non-metal or metalloid to those atoms.", "Electrons between the atoms, as in an electride, count as an atom's unless the density has a maximum there.", "The values leave out spin–orbit coupling."], "caution": "The crystal's structure or ground state is in some doubt; see the notes after the results.", "structure": {"cell": {"a": 8.17, "c": 5.502}, "sites": [["Zr", "3f", 0.2474, 0, 0], ["Zr", "3g", 0.7607, 0, 0.5], ["Ti", "4h", "1/3", "2/3", 0.238], ["Al", "3f", 0.6035, 0, 0], ["Sb", "3g", 0.4063, 0, 0.5]], "relaxed_in": "r²SCAN", "starting_structure": "a calculated one, made by putting other elements into a structure from the Materials Project or the Crystallography Open Database and relaxing it with the learned potential PET-OMat"}, "values": {"mean_charges_e": {"Zr": 0.96, "Ti": 0.9, "Al": -1.31, "Sb": -1.82}, "charges_of_unlike_sites_e": {"Zr1": 1.03, "Zr2": 0.89}, "mean_basin_volumes_Å3": {"Zr": 18.7, "Ti": 12.8, "Al": 22.6, "Sb": 28.9}}, "ground_state": {"method": "r²SCAN", "program": "our DFT code", "energy_above_hull_meV_per_atom": 0, "magnetic_order": "antiferromagnetic"}, "notes_on_the_results": {"notes": ["The remaining notes are on the crystal's structure and ground state.", "Only some starts reach its moments, and DFT often gives such a metal moments that the real one lacks, so this one's may not be real."]}, "run_times": {"this_property": ["Our DFT code, r²SCAN single point with Bader charges (32 atoms, 180 k-points, spin-polarised): 2.5 min on 16 vCPUs (AMD EPYC)."]}}